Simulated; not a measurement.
{"formula": "Pd4Pt5Al4", "space_group": "I4/m", "property": "orbital make-up of the electronic states", "method": {"name": "r²SCAN, with Löwdin's projections of the states", "program": "our DFT code", "known_error": "In our tests on 61 crystals, our DFT code and VASP agreed within 0.05 eV on a centre and 1 point on a share nine times in ten, but another choice of orbitals often changes a share by 10 to 60% of itself, and typically moves a centre by 0.1 eV, or by 0.3 for an early metal's d and 0.7 for a metal's p."}, "notes": ["Our DFT code projects the states on free atoms' orbitals, made orthogonal by Löwdin's method, and our own script averages over energy, so counts and shares are approximate.", "A shell's centre is the mean energy of the middle 80% of its filled states, over all its element's atoms, and its marks are the means around their 10% and 90% points. Its count includes its share of the bonds, so a formally empty shell has one too.", "Energies are from the Fermi level, and states are counted down to −12 eV, or −17 for Al 3p. A shell may have gaps between its marks, so its centre is a mean and needn't be a level. Weight in a distant band can pull a mark far out, and the centre too.", "Densities of states are of both spins, and are converged to about 5%, except beside narrow peaks and in dips. Those at the Fermi level are averaged over about 0.1 eV, so beside a steep edge they take in its tail.", "The rest of the states lies in shells that aren't named, such as most elements' outer s, or in no orbital, as between the atoms. Most metals' empty p shells aren't projected on, so their neighbours' counts and shares take in part of that weight.", "These states are calculated without spin–orbit coupling, which would split Pt 5d."], "values": {"filled_shells": {"Pd 4d": {"electrons_per_atom": 9.3, "centre_eV": -3.07, "lower_mark_eV": -5.2, "upper_mark_eV": -1.2}, "Pt 5d": {"electrons_per_atom": 9.1, "centre_eV": -3.63, "lower_mark_eV": -6.1, "upper_mark_eV": -1.3}, "Al 3p": {"electrons_per_atom": 2.1, "centre_eV": -4.54, "lower_mark_eV": -7.7, "upper_mark_eV": -1.1}}, "states_at_the_fermi_level_per_eV_per_atom": 0.35, "mean_states_per_eV_per_atom_in_ranges_from_the_fermi_level": {"−1.5 to 0 eV": 0.67, "−0.3 to 0 eV": 0.35, "0 to 0.3 eV": 0.35, "0 to 1.5 eV": 0.3}, "shares_at_the_fermi_level_percent": {"Pt 5d": 30, "Pd 4d": 26, "Al 3p": 24, "the rest": 20}, "states_at_the_fermi_level_per_eV_per_atom_of_its_element": {"Pd 4d": 0.29, "Pt 5d": 0.27, "Al 3p": 0.27}}, "structure": {"cell": {"a": 9.672, "c": 4.057}, "sites": [["Pd", "8h", 0.1016, 0.387, 0], ["Pt", "2a", 0, 0, 0], ["Pt", "8h", 0.3162, 0.5904, 0], ["Al", "8h", 0.1194, 0.7616, 0]], "relaxed_in": "r²SCAN", "starting_structure": "a calculated one from the Alexandria database"}, "ground_state": {"method": "r²SCAN", "program": "our DFT code", "energy_above_hull_meV_per_atom": 32, "magnetic_order": "none"}, "notes_on_the_results": {"notes": ["Within 1.5 eV of the Fermi level the density of states, per eV and atom and averaged over about 0.1 eV, is highest (1.14) at the lower end of that range. Within 1.5 eV of the Fermi level it is lowest (0.25) at +0.60 eV."]}, "run_times": {"this_property": ["Our DFT code, r²SCAN single point with density of states (13 atoms, 10×10×10 k-mesh, 18×18×18 k-mesh for the density of states): 63 s on 16 vCPUs (AMD EPYC)."]}}